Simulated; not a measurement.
{"formula": "NaAl2O2(PO4)", "space_group": "C2/c", "property": "orbital make-up of the electronic states", "method": {"name": "r²SCAN, with Löwdin's projections of the states", "program": "our DFT code", "known_error": "In our tests on 61 crystals, our DFT code and VASP agreed within 0.05 eV on a centre and 1 point on a share nine times in ten, but another choice of orbitals often changes a share by 10 to 60% of itself, and typically moves a centre by 0.1 eV, or by 0.3 for an early metal's d and 0.7 for a metal's p."}, "notes": ["Our DFT code projects the states on free atoms' orbitals, made orthogonal by Löwdin's method, and our own script averages over energy, so counts and shares are approximate.", "A shell's centre is the mean energy of the middle 80% of its filled states, over all its element's atoms, and its marks are the means around their 10% and 90% points. Its count includes its share of the bonds, so a formally empty shell has one too.", "What a shell has below the lowest energy that is counted, as in the 2s bands of N, O and F, is left out, so its count can be short.", "Energies are from the valence-band top, and states are counted down to −12 eV. A shell may have gaps between its marks, so its centre is a mean and needn't be a level. Weight in a distant band can pull a mark far out, and the centre too.", "The shares of the highest filled and the lowest empty state are means over any states that are degenerate with them. Those within 0.3 eV can differ, since a flatter band nearby can outweigh that state.", "The remaining notes are on the crystal's structure and ground state.", "The gap in r²SCAN is typically 20 to 30% too narrow, by our tests."], "caution": "Some of these results are doubtful; see the notes after them.", "values": {"filled_shells": {"Al 3p": {"electrons_per_atom": 0.7, "centre_eV": -4.18, "lower_mark_eV": -7.4, "upper_mark_eV": -1.6}, "P 3p": {"electrons_per_atom": 1.1, "centre_eV": -5.94, "lower_mark_eV": -7.3, "upper_mark_eV": -3.3}, "O 2p": {"electrons_per_atom": 5.1, "centre_eV": -2.99, "lower_mark_eV": -6.7, "upper_mark_eV": -0.7}}, "shares_within_0.3_eV_of_the_valence_band_top_percent": {"O 2p": 97, "Al 3p": 1, "the rest": 2}, "shares_within_0.3_eV_of_the_conduction_band_bottom_percent": {"Al 3p": 2, "O 2p": 2, "P 3p": 1, "the rest": 95}, "shares_of_the_highest_filled_state_percent": {"O 2p": 97, "Al 3p": 2, "the rest": 2}, "shares_of_the_lowest_empty_state_percent": {"P 3p": 1, "the rest": 98}}, "structure": {"cell": {"a": 8.484, "b": 10.625, "c": 5.627, "beta": 114.45}, "sites": [["Na", "4e", 0, 0.1006, 0.25], ["Al", "8f", 0.1285, 0.4212, 0.1554], ["P", "4e", 0, 0.8097, 0.25], ["O", "8f", 0.0857, 0.267, 1.0005], ["O", "8f", 0.1234, 0.4447, 0.4657], ["O", "8f", 0.132, 0.1023, 0.7115]], "relaxed_in": "r²SCAN", "starting_structure": "a calculated one from the Alexandria database"}, "ground_state": {"method": "r²SCAN", "program": "our DFT code", "energy_above_hull_meV_per_atom": 41, "magnetic_order": "none"}, "notes_on_the_results": {"notes": ["The rest of the states lies in shells that aren't named, such as most elements' outer s, or in no orbital, as between the atoms. At the conduction-band bottom it is so large that the named shells are a poor description. Most metals' empty p shells aren't projected on, so their neighbours' counts and shares take in part of that weight."]}, "run_times": {"this_property": ["Our DFT code, r²SCAN single point with density of states (20 atoms, 80 k-points, 891-point k-mesh for the density of states): 40 s on 16 vCPUs (Intel Xeon)."]}}